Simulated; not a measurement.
{"step": "Hf(NH)Br3* → Hf(NH)Br2* + Br*", "face": "HfN(100)", "about": "Part of a network of reactions for the thermal atomic layer deposition of HfN on itself. The slab was cut from the crystal at rev-vdW-DF2's lattice (a = 4.529 Å), and is 6.9 Å thick, with its lowest 50% of atoms held and Hf and N outermost. In rev-vdW-DF2 it had the lowest surface energy of 6 endings with the film's own formula, of 6 low-index faces that aren't polar, each in its smallest cell. In rev-vdW-DF2's tests of this slab with Cl, CO and an adatom, a finer k-mesh than the energies' moved an energy of adsorption by up to 0.02 eV (1.1%), a wider cell (where the site was the same) by 0.01 eV (0.6%), and more held layers by 0.07 eV (3.0%), where the percentages are of those energies' mean size. Its low work function can bring the program's warning of density in the vacuum, but 7.5 Å more vacuum moved the energies of NH₃, NH₂ and Br by at most 0.001 eV (0.1% of their binding). Vibrations are taken on a rigid slab, so by the reduced mass the stretch of a bond to one of its N, other than H's, can be a quarter or more too low.", "method": "Plane-wave PAW DFT in our DFT code. rev-vdW-DF2 made the structures and vibrations, from starts that learned potentials proposed, and r²SCAN+rVV10, optB88-vdW and RPBE are single points on those structures. optB88-vdW is close kin to rev-vdW-DF2, so their agreement shows little, and RPBE has no dispersion, so it binds large fragments too weakly. A star marks what is adsorbed. Each fragment is alone in its cell on a clean face, where a film that grows is crowded and rough. Energies are electronic, with no zero-point energy unless they say so. The slab is Hf40N40, with its lowest 40 atoms held, in a cell of 1.03 nm² by 25 Å, with a dipole correction. Its k-mesh is 2×2 shifted for structures and 3×3 for energies, which are extrapolated from a Gaussian smearing of 0.2 eV. Each energy had a search for lower electronic states. rev-vdW-DF2's also tested for a magnet, and the other methods have spin only where it found one. Wavenumbers are with the slab held still, so by the reduced mass the stretch of a bond to one of its atoms is too low, by up to about half where that atom is much the lighter. Reactants and products are each at their lowest found, and apart, from runs that aren't among those timed here. Atoms count as bonded within 1.22 times the sum of their covalent radii plus 0.1 Å, and hollows of different stacking aren't told apart.", "search": "The learned potential PET-MAD began 18 scans and 40 guesses with the bonds half made, and refined the lowest, which it also tried at 24 other places. Another learned potential climbed from 32 copies of the lowest tops. DFT tried 2 of the lowest paths, and a lower one may exist. Moves between sites and conformers are taken to be faster than the step. One calculator jumped between all these structures, which is the likely cause of any warning on its trajectory's energy.", "known_errors": ["Against 15 barriers of small molecules on Ru, Rh, Ir and NiAl, derived from measurements (three are those of functionals that match molecular beams, one of them RPBE), the mean absolute error was 0.41 eV (46% of the mean size) in rev-vdW-DF2, 0.50 (55%) in r²SCAN+rVV10, 0.35 (39%) in optB88-vdW and 0.16 (18%) in RPBE. On average rev-vdW-DF2 put the 7 from the gas 0.56 eV (77%) too low, the 5 splittings on the surface 0.29 eV (31%) too low and the 3 recombinations 0.28 eV (22%) too high. In rev-vdW-DF2, 29 differences between them of over 0.2 eV (0.87 on average) were 58% off, and 86% had the right sign. So rev-vdW-DF2 missed our pass mark (0.2 eV and 25%, with differences under 50% off and 85% right in sign). RPBE met it. Trends between faces are barely tested. No measured case had a halogen, a precursor or a large ligand, or was on Mo or a silicide.", "In all 26 whole reactions that were checked against tabulated enthalpies (of metal halides, carbonyls and RuO₄), all four methods put the way from the gaseous precursor to the film too far uphill, by a mean 1.6 to 1.9 eV a molecule (47% to 57% of the mean size). Their spread doesn't show this error, and how it's shared among the steps is unknown.", "A random 162 steps were searched again on PET-MAD alone, about three times as hard and from another seed. In rev-vdW-DF2 its top was over 0.1 eV lower (about 14% of a typical barrier) in 24, and that much higher in 11. Only 10 of the lower ones were converged saddles that lead to the products, and those were at most 0.5 eV lower.", "As a test of the program alone, VASP made r²SCAN+rVV10 single points on the same structures for 1099 steps of smaller fragments without spin. Its barriers differed from our DFT code's by a mean 0.004 eV (0.6% of their mean size), and by at most 0.03."], "outcome": "The top is a saddle that was converged on DFT's forces, with a negative curvature along its mode. DFT relaxations from its two sides gave the structures before and after it. Those could stop at 0.05 eV/Å, so either may be a shelf and no true minimum.", "top_above_the_reactants_eV": {"rev-vdW-DF2": 0.71, "r²SCAN+rVV10": 0.75, "optB88-vdW": 0.69, "RPBE": 0.66, "range": "0.09 eV, 13% of their mean size (0.06 eV without RPBE)"}, "reaction_energy_eV": {"rev-vdW-DF2": 0.63, "r²SCAN+rVV10": 0.63, "optB88-vdW": 0.61, "RPBE": 0.4, "range": "0.23 eV, 41% of their mean size (0.02 eV without RPBE)", "signs": "agree"}, "rates": {"about": "By transition-state theory, at kT/h over the highest in free energy of the top and the two sides, with no tunnelling, diffusion or count of equivalent paths. Where two fragments meet, a constant is per site, and is to be multiplied by both coverages. The adsorbate's atoms vibrate harmonically on a rigid slab, with imaginary modes and those under 50 cm⁻¹ raised to that, which understates the entropy of what is loosely bound.", "°C": [200, 300, 400], "forward": {"rev-vdW-DF2_zero_point_change_to_the_top_eV": -0.01, "rev-vdW-DF2_prefactor_over_the_top_at_300_°C_per_s": "5.6e+12", "log10_rate_constant_per_s": {"rev-vdW-DF2": [5.3, 6.6, 7.5], "r²SCAN+rVV10": [4.8, 6.2, 7.2], "optB88-vdW": [5.6, 6.8, 7.7], "RPBE": [5.9, 7.1, 7.9], "range": [1.1, 0.9, 0.7], "range_without_RPBE": [0.8, 0.6, 0.5]}}, "backward": {"rev-vdW-DF2_zero_point_change_to_the_top_eV": 0.0, "rev-vdW-DF2_prefactor_over_the_top_at_300_°C_per_s": "8.2e+11", "log10_rate_constant_per_s": {"rev-vdW-DF2": [11.0, 11.2, 11.3], "r²SCAN+rVV10": [10.6, 10.8, 11.0], "optB88-vdW": [11.0, 11.2, 11.3], "RPBE": [9.1, 9.6, 10.0], "range": [1.9, 1.6, 1.3], "range_without_RPBE": [0.4, 0.4, 0.3]}}}, "in_rev-vdW-DF2": {"apart": {"Hf(NH)Br3*": "Hf to 4 Hf and 1 N; Br to 1 Hf (×3); N to 1 Hf", "Hf(NH)Br2*": "Hf to 4 Hf and 1 N; Br to 1 Hf (×2); N to 1 Hf", "Br*": "Br to 1 Hf"}, "along_the_path": {"before": {"eV_against_the_top_on_the_structures_mesh": -0.71, "parting_Hf1–Br2_Å": 2.77, "bonded": "Hf to 4 Hf and 1 N; Br to 1 Hf (×3); N to 1 Hf"}, "top": {"eV_against_the_top_on_the_structures_mesh": 0.0, "parting_Hf1–Br2_Å": 4.28, "bonded": "Hf to 4 Hf and 1 N; Br to 1 Hf (×3); N to 1 Hf"}, "after": {"eV_against_the_top_on_the_structures_mesh": -0.05, "parting_Hf1–Br2_Å": 4.97, "bonded": "Hf to 4 Hf and 1 N; Br to 1 Hf (×3); N to 1 Hf"}}, "at_the_top": {"bonds_to_the_slab_Å": {"Hf1–N(s)": [2.12], "Hf1–Hf(s)": [3.08, 3.21, 3.27, 3.33], "Br2–Hf(s)": [2.73], "Br3–Hf(s)": [2.9], "Br4–Hf(s)": [2.83], "N5–Hf(s)": [2.1]}, "own_bonds_Å": {"Hf1–Br3": 2.61, "Hf1–Br4": 2.62, "Hf1–N5": 1.96, "N5–H6": 1.02}, "bader_charge_e": -1.21, "bader_charges_e": {"Hf1": 1.84, "Br2": -0.69, "Br3": -0.66, "Br4": -0.66, "N5": -1.41, "H6": 0.38}, "work_function_eV": {"clean": 2.87, "with_it": 3.62}, "d_band_centre_of_the_bonded_atoms_when_clean_eV": 1.44, "largest_move_of_a_slab_atom_Å": 0.22, "wavenumbers_cm-1": "23i 45 53 57 68 79 92 101 142 148 194 202 219 358 480 601 644 3414", "structure_Å": "Hf1 0.00 0.00 2.20; Br2 -4.24 0.47 2.55; Br3 0.65 2.45 2.83; Br4 -1.36 -2.17 2.77; N5 1.79 -0.80 2.15; H6 2.47 -0.89 2.91; Hf(s) -2.19 1.10 -0.06; Hf(s) 0.93 2.19 -0.04; Hf(s) 2.01 -0.95 0.07; Hf(s) -1.13 -1.99 -0.04; N(s) -0.06 0.08 0.08; Hf(s) -5.12 0.09 -0.01"}}, "run_times": ["a search for a fragment's poses with the learned potential PET-MAD (86 atoms): 477 s on 16 vCPUs (AMD EPYC).", "a search for a step's saddles with the learned potential PET-MAD (86 atoms): 433 s on 16 vCPUs (AMD EPYC).", "rev-vdW-DF2 search for a saddle and its ends in our DFT code, with the learned potential PET-MAD choosing the steps, 2 runs (86 atoms): 704 to 2,276 s each on 16 vCPUs (AMD EPYC, Intel Xeon).", "rev-vdW-DF2 relaxation of a slab in our DFT code (80 atoms): 41 s on 16 vCPUs (AMD EPYC).", "rev-vdW-DF2 single point on a slab in our DFT code, with a search for lower electronic states, 3 runs (80 to 86 atoms): 50 to 641 s each on 16 vCPUs (AMD EPYC, Intel Xeon).", "r²SCAN+rVV10 single point on a slab in our DFT code, with a search for lower electronic states, 2 runs (80 to 86 atoms): 185 to 202 s each on 16 vCPUs (AMD EPYC).", "optB88-vdW single point on a slab in our DFT code, with a search for lower electronic states, 2 runs (80 to 86 atoms): 68 to 92 s each on 16 vCPUs (AMD EPYC).", "RPBE single point on a slab in our DFT code, with a search for lower electronic states, 2 runs (80 to 86 atoms): 60 to 97 s each on 16 vCPUs (AMD EPYC).", "searches for saddles and their ends with a learned potential, and not DFT (86 atoms): 19 s on one shared H100.", "rev-vdW-DF2 force constants of an adsorbate by finite differences in our DFT code (86 atoms): 1,303 s on 16 vCPUs (Intel Xeon)."]}